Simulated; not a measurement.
{"series": "SiO*, on the clean faces of conductors", "what_changes": "the face", "about": "These values are gathered from the members' own records, and the series may have further members that aren't given here. A pair of members is compared in the methods that have both. The methods disagree on it if two put it in opposite orders, each by more than any stated margin, and it's otherwise too close to tell if one is within that margin. Signs are counted likewise. A percentage is null where the mean size is within the margin. Agreement between methods doesn't show that they're right.", "quantities": [{"quantity": "the energy of SiO(g) → SiO*, in eV", "methods_and_checks": ["Plane-wave PAW DFT. rev-vdW-DF2 made the structures and vibrations, from starts that learned potentials proposed, and r²SCAN+rVV10, optB88-vdW and RPBE are single points on those structures. optB88-vdW is close kin to rev-vdW-DF2, so their agreement shows little, and RPBE has no dispersion, so it binds large fragments too weakly. A star marks what is adsorbed. Each fragment is alone in its cell on a clean face, where a film that grows is crowded and rough. Energies are electronic, with no zero-point energy unless they say so. Against 9 binding energies of H, O and small molecules on Ru, Rh and Ir, derived from measurements, the mean absolute error was 0.33 eV (29% of the mean size) in rev-vdW-DF2, 0.49 (43%) in r²SCAN+rVV10, 0.33 (29%) in optB88-vdW and 0.29 (25%) in RPBE. In rev-vdW-DF2, all of them were too strong. RPBE's error is mostly that of NH₃ and two alkanes, which it binds too weakly or not at all. In rev-vdW-DF2, 7 differences between them of over 0.2 eV (0.61 on average) were 25% off, and 100% had the right sign. So rev-vdW-DF2 missed our pass mark (0.2 eV and 25%, with differences under 50% off and 85% right in sign). Trends between faces are barely tested. No measured case had a halogen, a precursor or a large ligand, or was on Mo or a compound. No measured case had B, Si, P, a bare cluster or a C–C scission, and the error in an energy of formation grows with each atom."], "members": [{"member": "Al₃Sc(111)", "rev-vdW-DF2": -2.6, "r²SCAN+rVV10": -2.96, "optB88-vdW": -2.6, "RPBE": -2.0}, {"member": "Al₃Ta(110)", "rev-vdW-DF2": -2.2, "r²SCAN+rVV10": -2.51, "optB88-vdW": -2.13, "RPBE": -1.66}, {"member": "Al₃Ti(110)", "note": "In DFT 1 of its 5 starts didn't stay whole, and the lowest of those became O* + Si*, so this minimum may be a high and short-lived one, whose energy is no guide to how strongly the face binds it.", "rev-vdW-DF2": -2.56, "r²SCAN+rVV10": -2.84, "optB88-vdW": -2.55, "RPBE": -1.88}, {"member": "C54-TiSi₂(111)", "rev-vdW-DF2": -2.28, "r²SCAN+rVV10": -2.55, "optB88-vdW": -2.22, "RPBE": -1.71}, {"member": "CoAl(110)", "rev-vdW-DF2": -2.79, "r²SCAN+rVV10": -3.23, "optB88-vdW": -2.7, "RPBE": -2.1}, {"member": "CoSi(100)", "rev-vdW-DF2": -2.54, "r²SCAN+rVV10": -3.04, "optB88-vdW": -2.41, "RPBE": -1.96}, {"member": "CoSi₂(111)", "rev-vdW-DF2": -2.43, "r²SCAN+rVV10": -2.85, "optB88-vdW": -2.36, "RPBE": -1.92}, {"member": "CsCl-type RuSi(110)", "rev-vdW-DF2": -1.98, "r²SCAN+rVV10": -2.31, "optB88-vdW": -1.87, "RPBE": -1.61}, {"member": "Ir(111)", "rev-vdW-DF2": -2.95, "r²SCAN+rVV10": -3.49, "optB88-vdW": -2.85, "RPBE": -2.55}, {"member": "Ir(211)", "rev-vdW-DF2": -3.97, "r²SCAN+rVV10": -4.7, "optB88-vdW": -3.78, "RPBE": -3.33}, {"member": "IrAl(110)", "rev-vdW-DF2": -2.78, "r²SCAN+rVV10": -3.27, "optB88-vdW": -2.66, "RPBE": -2.46}, {"member": "IrSi(011)", "rev-vdW-DF2": -3.22, "r²SCAN+rVV10": -3.67, "optB88-vdW": -3.15, "RPBE": -2.66}, {"member": "MnP-type RhSi(011)", "rev-vdW-DF2": -2.99, "r²SCAN+rVV10": -3.37, "optB88-vdW": -2.93, "RPBE": -2.41}, {"member": "Mo(110)", "rev-vdW-DF2": -3.34, "r²SCAN+rVV10": -3.79, "optB88-vdW": -3.25, "RPBE": -2.7}, {"member": "Mo(111)", "rev-vdW-DF2": -4.12, "r²SCAN+rVV10": -4.7, "optB88-vdW": -3.96, "RPBE": -3.64}, {"member": "Mo(321)", "rev-vdW-DF2": -4.48, "r²SCAN+rVV10": -5.09, "optB88-vdW": -4.32, "RPBE": -3.88}, {"member": "Mo₃Si(110)", "rev-vdW-DF2": -2.7, "r²SCAN+rVV10": -3.11, "optB88-vdW": -2.52, "RPBE": -2.16}, {"member": "Mo₅Si₃(110)", "rev-vdW-DF2": -2.32, "r²SCAN+rVV10": -2.62, "optB88-vdW": -2.24, "RPBE": -1.66}, {"member": "NbSi₂(10-12)", "rev-vdW-DF2": -2.76, "r²SCAN+rVV10": -3.02, "optB88-vdW": -2.65, "RPBE": -2.11}, {"member": "NiAl(110)", "rev-vdW-DF2": -2.24, "r²SCAN+rVV10": -2.62, "optB88-vdW": -2.19, "RPBE": -1.65}, {"member": "NiSi(111)", "rev-vdW-DF2": -3.12, "r²SCAN+rVV10": -3.84, "optB88-vdW": -2.93, "RPBE": -2.65}, {"member": "NiSi₂(111)", "rev-vdW-DF2": -2.57, "r²SCAN+rVV10": -2.98, "optB88-vdW": -2.53, "RPBE": -2.12}, {"member": "PtSi(011)", "rev-vdW-DF2": -2.61, "r²SCAN+rVV10": -2.98, "optB88-vdW": -2.55, "RPBE": -2.0}, {"member": "Rh(111)", "rev-vdW-DF2": -2.89, "r²SCAN+rVV10": -3.39, "optB88-vdW": -2.81, "RPBE": -2.49}, {"member": "Rh(211)", "rev-vdW-DF2": -3.93, "r²SCAN+rVV10": -4.61, "optB88-vdW": -3.77, "RPBE": -3.28}, {"member": "RhAl(110)", "rev-vdW-DF2": -2.79, "r²SCAN+rVV10": -3.18, "optB88-vdW": -2.73, "RPBE": -2.18}, {"member": "Ru(0001)", "rev-vdW-DF2": -2.79, "r²SCAN+rVV10": -3.29, "optB88-vdW": -2.68, "RPBE": -2.14}, {"member": "Ru(10-11)", "rev-vdW-DF2": -3.49, "r²SCAN+rVV10": -4.05, "optB88-vdW": -3.34, "RPBE": -2.77}, {"member": "Ru(10-15)", "rev-vdW-DF2": -4.18, "r²SCAN+rVV10": -4.82, "optB88-vdW": -4.0, "RPBE": -3.49}, {"member": "RuAl(100)", "rev-vdW-DF2": -2.51, "r²SCAN+rVV10": -2.68, "optB88-vdW": -2.52, "RPBE": -2.09}, {"member": "TaSi₂(10-12)", "rev-vdW-DF2": -2.68, "r²SCAN+rVV10": -2.99, "optB88-vdW": -2.58, "RPBE": -2.04}, {"member": "W(110)", "rev-vdW-DF2": -3.42, "r²SCAN+rVV10": -3.93, "optB88-vdW": -3.3, "RPBE": -2.78}, {"member": "hexagonal MoSi₂(10-11)", "rev-vdW-DF2": -2.71, "r²SCAN+rVV10": -3.06, "optB88-vdW": -2.62, "RPBE": -2.0}, {"member": "tetragonal MoSi₂(110)", "rev-vdW-DF2": -2.4, "r²SCAN+rVV10": -2.69, "optB88-vdW": -2.33, "RPBE": -1.72}, {"member": "tetragonal MoSi₂(112)", "note": "It moves distant atoms of the slab by up to 0.43 Å, so its energy may include a change of the face itself.", "rev-vdW-DF2": -2.44, "r²SCAN+rVV10": -2.8, "optB88-vdW": -2.32, "RPBE": -1.97}, {"member": "tetragonal WSi₂(112)", "rev-vdW-DF2": -2.45, "r²SCAN+rVV10": -2.81, "optB88-vdW": -2.32, "RPBE": -1.97}, {"member": "γ-TiAl(110)", "note": "In DFT 1 of its 5 starts didn't stay whole, and the lowest of those became O* + Si*, so this minimum may be a high and short-lived one, whose energy is no guide to how strongly the face binds it.", "rev-vdW-DF2": -3.02, "r²SCAN+rVV10": -3.29, "optB88-vdW": -3.0, "RPBE": -2.28}, {"member": "δ-Ni₂Si(100)", "rev-vdW-DF2": -2.47, "r²SCAN+rVV10": -2.93, "optB88-vdW": -2.33, "RPBE": -1.83}, {"member": "θ-CuAl₂(001)", "rev-vdW-DF2": -2.64, "r²SCAN+rVV10": -2.97, "optB88-vdW": -2.63, "RPBE": -2.17}], "agreement": {"margin": 0.05, "all methods but RPBE": {"on_each_member's_sign": {"agree": 39, "disagree": 0}, "on_each_pair's_order": {"agree": 638, "disagree": 22, "too_close_to_tell": 81}}, "all methods": {"on_each_member's_sign": {"agree": 39, "disagree": 0}, "on_each_pair's_order": {"agree": 607, "disagree": 43, "too_close_to_tell": 91}}, "r²SCAN+rVV10 against rev-vdW-DF2": {"on_each_member's_sign": {"agree": 39, "disagree": 0}, "on_each_pair's_order": {"agree": 661, "disagree": 11, "too_close_to_tell": 69}, "mean_difference": -0.427, "mean_absolute_difference_as_percent_of_the_mean_size": 14.8, "mean_absolute_difference_in_changes_between_members_as_percent_of_their_mean_size": 23.9}, "optB88-vdW against rev-vdW-DF2": {"on_each_member's_sign": {"agree": 39, "disagree": 0}, "on_each_pair's_order": {"agree": 670, "disagree": 3, "too_close_to_tell": 68}, "mean_difference": 0.0956, "mean_absolute_difference_as_percent_of_the_mean_size": 3.3, "mean_absolute_difference_in_changes_between_members_as_percent_of_their_mean_size": 9.7}, "RPBE against rev-vdW-DF2": {"on_each_member's_sign": {"agree": 39, "disagree": 0}, "on_each_pair's_order": {"agree": 635, "disagree": 16, "too_close_to_tell": 90}, "mean_difference": 0.573, "mean_absolute_difference_as_percent_of_the_mean_size": 19.9, "mean_absolute_difference_in_changes_between_members_as_percent_of_their_mean_size": 19.1}}}]}